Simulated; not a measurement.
{"formula": "Na2Mn2PaTe6", "space_group": "C2/m", "property": "magnetic ground state among collinear orders", "method": {"name": "r²SCAN+rVV10", "program": "dft", "known_error": "On compounds of Ce, Yb and the actinides in our tests, it told rightly whether a magnet has a net moment or is an antiferromagnet in 29 of 41, and gave moments to 30 of 43 that have no magnetic order. Its competing phases and elements may have used any of our builds. Put on one zero, their energies agreed within 0.13 meV per atom in nine of ten, but about one magnetic run in fifty ended in another state."}, "notes": ["The moments are spins alone, and a site's is that within a sphere whose radius is about 0.4 of its atom's shortest bond.", "A label such as Te1 counts that element's sites, in the structure's order.", "The values with spin–orbit coupling rest on a further run, with no atom moved and the spins started along c. All the others leave it out.", "The polarisation is averaged over about 0.1 eV.", "Few compounds of Pa have been made, so a missing competing phase is likelier than usual.", "A partly filled 5f shell has several states in r²SCAN, and a calculation can end in one that is up to 0.1 eV per atom above the lowest, with another gap and another ranking of the magnetic orders. In our tests, r²SCAN's volumes for metals with moments on uranium, plutonium or americium ran from 6% too small to 15% too large.", "r²SCAN+rVV10 can give a metal moments that are too large, or that the real one lacks, and can choose the wrong order."], "caution": "Some of these results are doubtful; see the notes after them.", "values": {"magnetic_order": "ferromagnetic", "kind_of_order_is_decided_in_this_method": false, "net_moment_μB_per_formula_unit": 9.0, "magnetisation_T": 0.31, "site_moments_μB": {"Mn": 4.27, "Pa": 0.33, "Te1": -0.05, "Te2": -0.04}, "spin_polarisation_at_fermi_level_percent": 100, "whole_band_gap_of_the_insulating_spin_eV": 1.37, "with_spin_orbit": {"sizes_of_spin_moments_μB": {"Mn": 4.27, "Pa": 0.28}, "net_spin_moment_μB_per_formula_unit": 9.0}, "without_it_on_the_same_k_points": {"sizes_of_spin_moments_μB": {"Mn": 4.27, "Pa": 0.33}, "net_spin_moment_μB_per_formula_unit": 9.0}, "list_of_orders": [{"order": "parallel spins", "energy_meV_per_magnetic_atom": 0}, {"order": "spins opposed in none of the Mn–Mn pairs at 4.13 Å and half at 7.89 Å", "energy_meV_per_magnetic_atom": 1.1}, {"order": "spins opposed in none of the Mn–Mn pairs at 4.13 Å and all at 7.89 Å", "energy_meV_per_magnetic_atom": 2.3}, {"order": "spins opposed in 1/3 of the Mn–Mn pairs at 4.13 Å and none at 7.89 Å", "energy_meV_per_magnetic_atom": 14.9}, {"order": "spins opposed in all of the Mn–Mn pairs at 4.13 Å and all at 7.89 Å", "energy_meV_per_magnetic_atom": 99}]}, "structure": {"cell": {"a": 7.311, "b": 12.113, "c": 7.949, "beta": 107.97}, "sites": [["Na", "4g", 0, 0.1578, 0], ["Mn", "4h", 0, 0.3293, 0.5], ["Pa", "2c", 0, 0, 0.5], ["Te", "4i", 0.283, 0, 0.2864], ["Te", "8j", 0.2412, 0.1734, 0.728]], "relaxed_in": "r²SCAN+rVV10", "starting_structure": "a calculated one from the Alexandria database"}, "ground_state": {"method": "r²SCAN+rVV10", "program": "dft", "energy_above_hull_meV_per_atom": 36}, "notes_on_the_results": {"notes": ["By their coarse meshes of k-points, the list's energies can be several meV off.", "The moments on protactinium are the spins alone, without the orbital moment, which opposes the spin and is usually as large or larger. The real moments on protactinium, and their order, may be quite different, and in many such metals they vanish.", "The magnetic order is undecided, since the lowest states are too close to rank with confidence. One of them has opposed spins and no net moment, and the values are for another.", "This is the lowest state found from 13 collinear starts. The list's distances and energies, per Mn, are from rougher runs with fewer k-points, on the structure relaxed from parallel spins. With the full k-points, and relaxed only where that promised a gain, the best other state of short period (spins opposed in none of the pairs at 4.13 Å and all at 7.89 Å) lies 2.2 meV per Mn higher. An order that turns over less often, as with two layers up and two down, or unevenly, as with one spin in four, lies closer to parallel spins, at +1.0 meV per Mn with the full k-points, but isn't counted as the best other state. The list leaves out further states, from +15.2 up.", "It is a half-metal, with its gap in the minority spin. DFT can miss strong correlation in the 5f bands of protactinium, so the real states at the Fermi level may be quite different.", "The ground state's bands, in r²SCAN+rVV10, touch or overlap only slightly, and that functional can close a real gap."]}}